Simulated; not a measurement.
{"material": "amorphous Ga₀.₈Si₀.₂O₁.₁₆N₀.₂₉ on GaN", "family": "amorphous insulators on GaN and silicon carbide", "design": {"channel": "GaN", "host": "Ga", "guest": "Si", "share": 0.2, "nitrogen": 0.2}, "what": "one cell of amorphous Ga₀.₈Si₀.₂O₁.₁₆N₀.₂₉", "formula": "Ga41N15O59Si10", "method": "Quenched from the melt with the learned potential PET-MAD, which also gave the vibrations, and relaxed with its cell in r²SCAN (our DFT code). The gap with vibrations is from one snapshot, so its difference from the gap at rest is noisy. A gap is at Γ. It passes over one filled level for every 20 anions, and up to as many empty ones that are spread over fewer than ten atoms. The optical permittivity is from r²SCAN in VASP.", "check_against_measurements": {"summary": "Barriers for holes were compared with 18 photoemission values from three groups, mostly of simple oxides on GaN. A change of insulator within one group's values was 0.63 eV off, against 1.03 eV for predicting no change, but among the metal oxides alone it was hardly better than predicting no change. Barriers for electrons failed the same check (1.6 eV off, no better than no change), and oxynitrides, the interface's own dipole and the other properties are unchecked.", "properties": {"barrier for holes": {"bar": "missed, with an error in a change of 0.63 eV, where 0.5 was allowed and predicting no change gives 1.03", "least_change_taken_as_resolved": "0.65 eV"}}, "failed": {"barrier for electrons": "an error in a change of 1.63 eV, against a bar of 0.50 and 1.60 for predicting no change"}}, "known_limit": "Against 12 measured cases on GaN and SiC, ten of this method's conduction edges were within about 0.8 eV, as often high as low. MgO's was about 3 eV too low, and that of an oxide of Al and Ti 1.5 eV too high. So a change in the barrier for electrons between insulators was no better than predicting none.", "caveats": ["By our own rule, a cell is partly crystallised if its cations' strongest Bragg peak is over half a perfect crystal's. Glassy ones have 0.15 to 0.4 of it, and some lie between.", "The hybrid's gaps of these glasses can miss those of real films by about 2 eV either way. Silica's is 9.9 eV against a measured 8.9 (Afanas'ev and Stesmans, 2000), and MgO's barriers on GaN are 2.3 eV for holes and 0.1 for electrons, against a measured 1.2 and 2.8 (Supardan and colleagues, 2019)."], "quench_ps": 13.8, "partly_crystallised": false, "density_g_cm3": 4.024, "optical_permittivity_zz": 3.195, "gap_ev": {"r2scan": 2.273, "hse06": 3.271, "dielectric_dependent_pbe0": 4.576, "dielectric_dependent_pbe0_with_vibrations": 4.236}, "cations": {"Ga": {"anions_around": 4.122, "median_bond_angstrom": 1.895}, "Si": {"anions_around": 4.0, "median_bond_angstrom": 1.645}}, "largest_force_left_ev_angstrom": 0.015, "structure_from_learned_potential": {"lattice_angstrom": [[12.15, 0.0, 0.0], [0.0, 12.15, 0.0], [0.0, 0.0, 12.15]], "sites_fractional": [["O", 0.6372, 0.8768, 0.9111], ["O", 0.8761, 0.2887, 0.2872], ["Si", 0.3076, 0.013, 0.8157], ["O", 0.8753, 0.8264, 0.1892], ["Ga", 0.8043, 0.596, 0.3493], ["O", 0.2957, 0.2914, 0.5349], ["O", 0.6822, 0.3263, 0.1574], ["Ga", 0.9065, 0.5604, 0.9981], ["Ga", 0.2227, 0.7168, 0.5572], ["O", 0.5149, 0.3674, 0.5396], ["O", 0.5239, 0.7439, 0.5222], ["O", 0.687, 0.8885, 0.5549], ["Ga", 0.8276, 0.5126, 0.6022], ["Ga", 0.9278, 0.3644, 0.1727], ["O", 0.1939, 0.3205, 0.9623], ["Ga", 0.8668, 0.1566, 0.0218], ["O", 0.6578, 0.1703, 0.3065], ["Si", 0.0279, 0.0838, 0.6356], ["O", 0.6823, 0.5043, 0.5791], ["Ga", 0.1484, 0.3246, 0.5841], ["O", 0.2516, 0.6165, 0.1742], ["O", 0.7009, 0.2265, 0.7113], ["O", 0.9007, 0.6003, 0.6984], ["Ga", 0.8903, 0.7241, 0.7956], ["N", 0.0102, 0.4918, 0.9018], ["O", 0.8971, 0.8633, 0.5469], ["Ga", 0.7129, 0.3942, 0.0219], ["O", 0.4889, 0.3865, 0.2154], ["N", 0.119, 0.3738, 0.4408], ["O", 0.0614, 0.4336, 0.1441], ["O", 0.0076, 0.2739, 0.8513], ["Ga", 0.7834, 0.8625, 0.4367], ["Ga", 0.8118, 0.9413, 0.6482], ["O", 0.4027, 0.0149, 0.9192], ["O", 0.2439, 0.6584, 0.9478], ["O", 0.7495, 0.1263, 0.1141], ["Ga", 0.2983, 0.9232, 0.0044], ["Ga", 0.8308, 0.3603, 0.4078], ["O", 0.7818, 0.2844, 0.9449], ["N", 0.0512, 0.0059, 0.7536], ["Ga", 0.8239, 0.2328, 0.6281], ["O", 0.2498, 0.6635, 0.6993], ["Ga", 0.5839, 0.1215, 0.7008], ["Si", 0.4289, 0.7863, 0.4317], ["N", 0.2599, 0.8767, 0.8431], ["O", 0.8425, 0.6907, 0.9435], ["Ga", 0.265, 0.3474, 0.3903], ["N", 0.3121, 0.707, 0.437], ["Ga", 0.341, 0.6936, 0.0689], ["O", 0.836, 0.4625, 0.0867], ["Ga", 0.1269, 0.8623, 0.752], ["O", 0.6783, 0.3872, 0.3955], ["Ga", 0.0521, 0.5113, 0.4403], ["Ga", 0.9874, 0.4007, 0.7726], ["O", 0.4933, 0.7658, 0.3161], ["O", 0.996, 0.8868, 0.9816], ["O", 0.6856, 0.0039, 0.7298], ["O", 0.3094, 0.4731, 0.3128], ["O", 0.4018, 0.2619, 0.9327], ["N", 0.0195, 0.6551, 0.0661], ["O", 0.1048, 0.4442, 0.6846], ["Ga", 0.2546, 0.6174, 0.3333], ["Ga", 0.9408, 0.9779, 0.8656], ["O", 0.647, 0.738, 0.7119], ["O", 0.8179, 0.2255, 0.4784], ["O", 0.9652, 0.2624, 0.0718], ["Ga", 0.4899, 0.5497, 0.9697], ["Si", 0.6523, 0.1902, 0.175], ["O", 0.2091, 0.0015, 0.0891], ["N", 0.8889, 0.504, 0.4463], ["O", 0.0198, 0.8652, 0.3454], ["Ga", 0.0667, 1.0, 0.0714], ["Si", 0.9283, 0.9255, 0.2653], ["O", 0.3753, 0.8315, 0.0853], ["Ga", 0.3182, 0.7226, 0.8252], ["Ga", 0.0953, 0.1519, 0.8411], ["Ga", 0.476, 0.1413, 0.9773], ["N", 0.0522, 0.722, 0.7961], ["O", 0.8885, 0.0927, 0.6436], ["O", 0.6151, 0.4759, 0.9522], ["O", 0.3198, 0.2862, 0.1379], ["Si", 0.5901, 0.8114, 0.6161], ["O", 0.1396, 0.8398, 0.5943], ["N", 0.696, 0.5757, 0.2433], ["Ga", 0.0863, 0.6031, 0.6911], ["Ga", 0.6296, 0.4371, 0.2556], ["O", 0.5395, 0.5431, 0.4092], ["Ga", 0.599, 0.6641, 0.3318], ["Ga", 0.7897, 0.1264, 0.359], ["O", 0.3836, 0.2456, 0.339], ["N", 0.8388, 0.8722, 0.7889], ["O", 0.3188, 0.029, 0.6868], ["Si", 0.7282, 0.9478, 0.848], ["O", 0.3609, 0.4549, 0.0201], ["N", 0.8268, 0.9806, 0.3488], ["N", 0.4559, 0.6763, 0.8831], ["O", 0.4994, 0.8863, 0.6802], ["N", 0.5163, 0.1739, 0.1327], ["O", 0.097, 0.6216, 0.5407], ["O", 0.8804, 0.3726, 0.6619], ["O", 0.7409, 0.7231, 0.4008], ["Ga", 0.4394, 0.2416, 0.5202], ["Ga", 0.0382, 0.8958, 0.4899], ["Ga", 0.7211, 0.1833, 0.857], ["O", 0.9764, 0.0222, 0.1872], ["Ga", 0.5683, 0.7656, 0.8385], ["N", 0.5052, 0.1173, 0.574], ["O", 0.0994, 0.5987, 0.3224], ["O", 0.2323, 0.1107, 0.8638], ["O", 0.4611, 0.605, 0.1156], ["N", 0.8029, 0.056, 0.9041], ["O", 0.5757, 0.1404, 0.8598], ["O", 0.0091, 0.093, 0.9627], ["Ga", 0.0542, 0.3589, 0.987], ["Ga", 0.9231, 0.778, 0.0579], ["O", 0.0822, 0.2058, 0.6578], ["Si", 0.5983, 0.4543, 0.489], ["Ga", 0.4227, 0.9868, 0.5875], ["Ga", 0.3769, 0.4896, 0.1747], ["Ga", 0.0956, 0.6394, 0.926], ["Ga", 0.097, 0.5782, 0.1717], ["Si", 0.3162, 0.3264, 0.0061], ["Si", 0.4301, 0.2592, 0.2106], ["O", 0.0627, 0.0407, 0.5177], ["O", 0.3943, 0.9103, 0.4634]]}, "structure_after_r2scan": {"lattice_angstrom": [[12.338, -0.098, -0.358], [-0.098, 11.921, 0.02], [-0.358, 0.02, 12.057]], "sites_fractional": [["O", 0.6494, 0.8764, 0.9051], ["O", 0.8722, 0.2792, 0.2924], ["Si", 0.3121, 0.0133, 0.8087], ["O", 0.8763, 0.8193, 0.1821], ["Ga", 0.7928, 0.5992, 0.335], ["O", 0.2966, 0.2901, 0.5394], ["O", 0.6705, 0.3311, 0.1568], ["Ga", 0.9121, 0.5493, 0.9961], ["Ga", 0.2203, 0.7221, 0.5598], ["O", 0.5183, 0.3693, 0.5398], ["O", 0.5371, 0.7414, 0.5035], ["O", 0.6923, 0.8962, 0.5464], ["Ga", 0.8282, 0.5191, 0.5922], ["Ga", 0.9257, 0.3534, 0.1762], ["O", 0.1699, 0.269, 0.9711], ["Ga", 0.8742, 0.1117, 0.0579], ["O", 0.6625, 0.1686, 0.3075], ["Si", 0.0285, 0.0891, 0.639], ["O", 0.684, 0.5167, 0.567], ["Ga", 0.1515, 0.3282, 0.5899], ["O", 0.2505, 0.6231, 0.1854], ["O", 0.7136, 0.233, 0.7245], ["O", 0.9041, 0.608, 0.6892], ["Ga", 0.8937, 0.7252, 0.7936], ["N", 0.0144, 0.4822, 0.9062], ["O", 0.8977, 0.87, 0.5421], ["Ga", 0.7127, 0.4114, 0.0321], ["O", 0.4712, 0.3775, 0.2122], ["N", 0.1154, 0.3751, 0.4449], ["O", 0.0611, 0.4146, 0.148], ["O", 0.9943, 0.2637, 0.8453], ["Ga", 0.7839, 0.8697, 0.4288], ["Ga", 0.8162, 0.9472, 0.6472], ["O", 0.404, 0.0244, 0.9203], ["O", 0.2484, 0.6599, 0.9502], ["O", 0.7369, 0.1312, 0.1083], ["Ga", 0.3101, 0.9259, 0.0056], ["Ga", 0.8215, 0.3614, 0.4059], ["O", 0.7794, 0.33, 0.9339], ["N", 0.0541, 0.0045, 0.7524], ["Ga", 0.8242, 0.2354, 0.6344], ["O", 0.2455, 0.6693, 0.7039], ["Ga", 0.5933, 0.1355, 0.7126], ["Si", 0.4271, 0.7845, 0.426], ["N", 0.2589, 0.882, 0.8487], ["O", 0.8486, 0.6821, 0.9379], ["Ga", 0.2563, 0.346, 0.3982], ["N", 0.3112, 0.7086, 0.4468], ["Ga", 0.3327, 0.6957, 0.0823], ["O", 0.8432, 0.4709, 0.1059], ["Ga", 0.1258, 0.8624, 0.7535], ["O", 0.6718, 0.3873, 0.3909], ["Ga", 0.0455, 0.5123, 0.4381], ["Ga", 0.989, 0.3982, 0.7709], ["O", 0.4696, 0.7547, 0.3042], ["O", 0.0001, 0.8804, 0.9831], ["O", 0.6917, 0.0109, 0.732], ["O", 0.3038, 0.4674, 0.3188], ["O", 0.3878, 0.2757, 0.9526], ["N", 0.0271, 0.648, 0.0659], ["O", 0.1066, 0.4467, 0.6914], ["Ga", 0.253, 0.6135, 0.3428], ["Ga", 0.9523, 0.9836, 0.865], ["O", 0.6644, 0.734, 0.7015], ["O", 0.8134, 0.2279, 0.4831], ["O", 0.9475, 0.2472, 0.0734], ["Ga", 0.5128, 0.5945, 0.971], ["Si", 0.6464, 0.1907, 0.1763], ["O", 0.2198, 0.9773, 0.1046], ["N", 0.8839, 0.5086, 0.4347], ["O", 0.0234, 0.8803, 0.3389], ["Ga", 0.0811, 0.9878, 0.0717], ["Si", 0.9237, 0.9256, 0.2568], ["O", 0.3961, 0.8271, 0.0737], ["Ga", 0.3193, 0.7295, 0.8308], ["Ga", 0.1105, 0.1624, 0.8536], ["Ga", 0.477, 0.1565, 0.9777], ["N", 0.0539, 0.7209, 0.7996], ["O", 0.8907, 0.0954, 0.6454], ["O", 0.6258, 0.5107, 0.9662], ["O", 0.3072, 0.2426, 0.1497], ["Si", 0.6063, 0.8059, 0.6024], ["O", 0.1371, 0.8442, 0.5933], ["N", 0.6762, 0.5796, 0.233], ["Ga", 0.0855, 0.607, 0.6907], ["Ga", 0.6095, 0.439, 0.2518], ["O", 0.5322, 0.5375, 0.3937], ["Ga", 0.5884, 0.6683, 0.3242], ["Ga", 0.7996, 0.1342, 0.3547], ["O", 0.3907, 0.2358, 0.3512], ["N", 0.8452, 0.8771, 0.7891], ["O", 0.3332, 0.0013, 0.6815], ["Si", 0.7393, 0.9513, 0.8488], ["O", 0.2777, 0.4355, 0.0554], ["N", 0.8271, 0.984, 0.3337], ["N", 0.4641, 0.6908, 0.862], ["O", 0.5165, 0.8719, 0.6734], ["N", 0.5119, 0.167, 0.1387], ["O", 0.0943, 0.6246, 0.5392], ["O", 0.8823, 0.3797, 0.6537], ["O", 0.7355, 0.7299, 0.3881], ["Ga", 0.4394, 0.2415, 0.5144], ["Ga", 0.0357, 0.9045, 0.4885], ["Ga", 0.7359, 0.1989, 0.8791], ["O", 0.9646, 0.022, 0.1647], ["Ga", 0.5703, 0.7823, 0.8104], ["N", 0.5098, 0.1231, 0.5841], ["O", 0.1001, 0.5938, 0.3209], ["O", 0.2445, 0.1236, 0.8267], ["O", 0.444, 0.5902, 0.1038], ["N", 0.8156, 0.0596, 0.9147], ["O", 0.5849, 0.159, 0.8722], ["O", 0.0353, 0.0863, 0.9639], ["Ga", 0.0397, 0.3397, 0.9892], ["Ga", 0.9291, 0.7684, 0.0549], ["O", 0.0829, 0.2132, 0.6622], ["Si", 0.5962, 0.4553, 0.4825], ["Ga", 0.4386, 0.9855, 0.5868], ["Ga", 0.3596, 0.4813, 0.1763], ["Ga", 0.1005, 0.634, 0.9293], ["Ga", 0.1016, 0.5631, 0.1716], ["Si", 0.2884, 0.3042, 0.0265], ["Si", 0.4245, 0.2422, 0.2187], ["O", 0.0558, 0.0523, 0.5172], ["O", 0.4089, 0.9132, 0.4571]]}, "run_times": ["r²SCAN and HSE06 on the channel's crystal in our DFT code (4 atoms): 11 s on 16 vCPUs (Intel Xeon).", "melt, quench and vibrations of the glass with PET-MAD, 6 runs (125 atoms): 1,916 to 2,799 s each on 4 vCPUs (AMD EPYC).", "r²SCAN relaxation of the glass in our DFT code, 6 runs (125 atoms): 270 to 774 s each on 16 vCPUs (AMD EPYC, Intel Xeon).", "levels of the glass in our DFT code, once with HSE06 and twice with dielectric-dependent PBE0, 6 runs (125 atoms): 382 to 780 s each on 16 vCPUs (AMD EPYC).", "melt and quench of the insulator on the channel with PET-MAD, 10 runs (311 atoms): 1,179 to 1,653 s each on 16 vCPUs (AMD EPYC).", "r²SCAN relaxation of the stack in our DFT code, 10 runs (401 atoms): 376 to 906 s each on 16 vCPUs (AMD EPYC, Intel Xeon)."]}